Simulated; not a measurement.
{"formula": "La4O4Se2S", "space_group": "Amm2", "property": "Raman spectrum", "method": {"name": "harmonic modes at Γ, from force constants, Born charges and Raman tensors by perturbation theory in r²SCAN, with Placzek's formula for a powder's areas at 532 nm and 300 K, off resonance", "program": "The DFT code, with our own scripts for the modes, their symmetries and their areas", "known_error": "In our tests on 40 insulators, half of 110 measured Raman lines were met within 1.4%, and nine in ten within 7%; the line of largest area was the one that is measured strongest in 8 of 10 crystals (whose spectra we took from memory), and no efficiency was set against a measured one."}, "notes": ["Strongest means of largest area. Widths aren't calculated, and a narrow line may stand taller.", "Only a few kinds of bond are examined in naming a mode's motion, so it may also stretch others.", "Stability away from Γ wasn't calculated.", "The remaining notes are on the crystal's structure and ground state.", "The gap in r²SCAN is typically 20 to 30% too narrow, by our tests."], "caution": "Some of these results are doubtful; see the notes after them.", "values": {"lines_allowed_by_symmetry": 30, "strongest_line_cm-1": 212, "strongest_line_percent_of_area": 69, "strongest_line_efficiency_1e-9_per_cm_per_sr": 59000, "total_efficiency_1e-9_per_cm_per_sr": 86000, "lines": [{"frequency_cm-1": 46, "symmetry": "B1", "area_percent_of_strongest": null, "kinetic_energy_and_motion": "Se 67%, La 21%"}, {"frequency_cm-1": 85, "symmetry": "B2", "area_percent_of_strongest": "<1", "kinetic_energy_and_motion": "La 55%, Se 30%"}, {"frequency_cm-1": 94, "symmetry": "B1", "area_percent_of_strongest": "<1", "kinetic_energy_and_motion": "La 86%"}, {"frequency_cm-1": 96, "symmetry": "A1", "area_percent_of_strongest": 20, "kinetic_energy_and_motion": "La 80%"}, {"frequency_cm-1": 96, "symmetry": "A2", "area_percent_of_strongest": "<1", "kinetic_energy_and_motion": "La 83%, Se 16%"}, {"frequency_cm-1": 115, "symmetry": "B2", "area_percent_of_strongest": 1, "kinetic_energy_and_motion": "S 59%, Se 20%, La 20%"}, {"frequency_cm-1": 120, "symmetry": "B1", "area_percent_of_strongest": 2, "kinetic_energy_and_motion": "La 53%, Se 28%, S 18%"}, {"frequency_cm-1": 123, "symmetry": "B2", "area_percent_of_strongest": "<1", "kinetic_energy_and_motion": "La 61%, S 22%, Se 17%"}, {"frequency_cm-1": 125, "symmetry": "A1", "area_percent_of_strongest": 4, "kinetic_energy_and_motion": "Se 67%, La 33%"}, {"frequency_cm-1": 127, "symmetry": "B2", "area_percent_of_strongest": "<1", "kinetic_energy_and_motion": "La 85%"}, {"frequency_cm-1": 133, "symmetry": "B1", "area_percent_of_strongest": "<1", "kinetic_energy_and_motion": "La 59%, Se 21%, S 20%"}, {"frequency_cm-1": 142, "symmetry": "A2", "area_percent_of_strongest": "<1", "kinetic_energy_and_motion": "Se 84%, La 16%"}, {"frequency_cm-1": 160, "symmetry": "B1", "area_percent_of_strongest": 1, "kinetic_energy_and_motion": "S 45%, Se 37%, La 16%"}, {"frequency_cm-1": 170, "symmetry": "A1", "area_percent_of_strongest": 5, "kinetic_energy_and_motion": "S 84%"}, {"frequency_cm-1": 184, "symmetry": "A1", "area_percent_of_strongest": 1, "kinetic_energy_and_motion": "La 92%"}, {"frequency_cm-1": 187, "symmetry": "B1", "area_percent_of_strongest": "<1", "kinetic_energy_and_motion": "La 78%, Se 16%"}, {"frequency_cm-1": 198, "symmetry": "A1", "area_percent_of_strongest": 7, "kinetic_energy_and_motion": "La 97%"}, {"frequency_cm-1": 212, "symmetry": "A1", "area_percent_of_strongest": 100, "kinetic_energy_and_motion": "Se 96%; stretches Se–Se"}, {"frequency_cm-1": 280, "symmetry": "B1", "area_percent_of_strongest": "<1", "kinetic_energy_and_motion": "O 88%; stretches La–O"}, {"frequency_cm-1": 290, "symmetry": "B2", "area_percent_of_strongest": "<1", "kinetic_energy_and_motion": "O 92%; stretches La–O"}, {"frequency_cm-1": 298, "symmetry": "A1", "area_percent_of_strongest": "<1", "kinetic_energy_and_motion": "O 99%; stretches La–O"}, {"frequency_cm-1": 313, "symmetry": "A1", "area_percent_of_strongest": "<1", "kinetic_energy_and_motion": "O 93%; stretches La–O"}, {"frequency_cm-1": 319, "symmetry": "B1", "area_percent_of_strongest": "<1", "kinetic_energy_and_motion": "O 95%; stretches La–O"}, {"frequency_cm-1": 343, "symmetry": "A2", "area_percent_of_strongest": "<1", "kinetic_energy_and_motion": "O 99%; stretches La–O"}, {"frequency_cm-1": 346, "symmetry": "B2", "area_percent_of_strongest": "<1", "kinetic_energy_and_motion": "O 98%; stretches La–O"}, {"frequency_cm-1": 405, "symmetry": "B1", "area_percent_of_strongest": "<1", "kinetic_energy_and_motion": "O 100%; stretches La–O"}, {"frequency_cm-1": 418, "symmetry": "B2", "area_percent_of_strongest": "<1", "kinetic_energy_and_motion": "O 99%; stretches La–O"}, {"frequency_cm-1": 422, "symmetry": "A1", "area_percent_of_strongest": "<1", "kinetic_energy_and_motion": "O 91%; stretches La–O"}, {"frequency_cm-1": 451, "symmetry": "B1", "area_percent_of_strongest": "<1", "kinetic_energy_and_motion": "O 96%; stretches La–O"}, {"frequency_cm-1": 477, "symmetry": "A1", "area_percent_of_strongest": "<1", "kinetic_energy_and_motion": "O 96%; stretches La–O"}], "optical_modes_by_where_symmetry_allows_them": {"Raman": "3A2", "Raman and infrared": "10A1 + 10B1 + 7B2"}, "mean_electronic_permittivity": 6.5}, "structure": {"cell": {"a": 8.497, "b": 4.082, "c": 13.141}, "sites": [["La", "2a", 0, 0, 0], ["La", "2b", 0.5, 0, 0.0249], ["La", "4c", 0.2326, 0, 0.6913], ["O", "2a", 0, 0, 0.5889], ["O", "2b", 0.5, 0, 0.6232], ["O", "4c", 0.2415, 0, 0.0948], ["Se", "4c", 0.3543, 0, 0.3633], ["S", "2a", 0, 0, 0.3149]], "relaxed_in": "r²SCAN", "starting_structure": "a calculated one, made by putting other elements into a structure from the Materials Project or the Crystallography Open Database and relaxing it with the learned potential PET-OMat"}, "ground_state": {"method": "r²SCAN", "program": "dft", "energy_above_hull_meV_per_atom": 2, "magnetic_order": "none"}, "notes_on_the_results": {"notes": ["Its lines under 50 cm⁻¹ aren't counted among the strongest, in the shares or in the efficiencies. They lie close to the laser's own line, and their areas go nearly as the inverse square of an unsure frequency. As calculated, and in percent of the strongest line above 50 cm⁻¹, the area is under 1 at 46 cm⁻¹.", "In the vibration at 212 cm⁻¹, with the largest move of an atom taken as 0.1 Å, the first-order changes of length include +0.20 Å for Se–Se (2.48 Å long) and −0.05 to +0.05 Å for La–Se (3.20 to 3.22 Å long).", "For the three strongest lines above 50 cm⁻¹, the sites with at least 15% of the kinetic energy are: Se (96%) in the A1 line at 212 cm⁻¹; La1 (32%), La2 (28%) and La3 (21%) in the A1 line at 96 cm⁻¹; La3 (50%), La1 (27%) and La2 (20%) in the A1 line at 198 cm⁻¹. An element's sites are numbered in the structure's order.", "With a least direct gap of only 1.96 eV in r²SCAN, the Raman strengths are rough, and in our test a gap of 1.2 eV gave ZnO the wrong strongest line. They grow fast as a gap narrows, so any error in the gap shows in them, and a laser of 2.33 eV that is near the real gap, or above it, gives other strengths, by resonance.", "Polar modes are given at their transverse frequencies, with only the Raman area that is scattered within about 15 cm⁻¹ of those. Their longitudinal and oblique waves scatter at other frequencies, up to 516 cm⁻¹, and are left out of the lines, the total and the shares."]}, "run_times": {"this_property": ["r²SCAN DFPT Γ-point phonons, permittivity and Born charges with their ground state (11 atoms, 80 k-points, further k-points of its own for the field's response): 61 s on 16 vCPUs (AMD EPYC).", "r²SCAN DFPT Raman tensors and χ⁽²⁾ with their ground state (11 atoms, 108 k-points, 1,014-point k-mesh for the density and further k-points of its own for the field's response): 13 min on 16 vCPUs (AMD EPYC).", "Together these used 3.8 vCPU-hours."]}}